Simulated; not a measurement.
{"reaction": "InH2(NMe2) → InH + HNMe2", "what": "Reductive elimination of H–NMe2 from (dimethylamido)dihydridoindium, in the gas", "ligands": {"NMe2": "dimethylamido"}, "about": "Each species is calculated as one uncharged molecule in vacuum, in its lowest form found, whatever its form in a real solid, liquid or vapour. Molecules are chosen to fill series, and some have never been made.", "series": ["Reductive elimination of H–NMe2 from MH2(NMe2), in the gas", "Reductive elimination of H–X from InH2X, in the gas"], "method": {"program": "The DFT code, in Gaussian basis sets, with all electrons and scalar relativity (X2C).", "structures": "Shapes, conformers and spins were searched with the learned potential OrbMol-v2. The lowest few of each spin were then relaxed in PBE0-D3(BJ), which also gave the harmonic vibrations. That used x2c-TZVPPall on C and H, and the energies' basis on other atoms.", "energies": "Single points on those structures, each with a search for lower electronic states, in x2c-TZVPPall (quadruple zeta from K on) with added diffuse functions, and with no counterpoise correction. Open shells are unrestricted, and so is a singlet where that lowers it. Each species has the spin that is lowest in ωB97M-V, which is the main method. ωB97M(2) is a double hybrid.", "CCSD(T)": "On restricted Hartree–Fock orbitals, in x2c-TZVPPall, plus MP2's change on going to x2c-QZVPPall with added diffuse functions. Hf to Hg instead have cc-pwCVTZ-PP and cc-pwCVQZ-PP, with core potentials. The valence is correlated, with any shells just under it, and the rest is frozen. It isn't extrapolated to a complete basis.", "thermal_terms": "An ideal gas at 1 bar, of rigid rotors with PBE0-D3(BJ)'s unscaled harmonic vibrations. The entropy of modes under about 100 cm⁻¹ is damped by Grimme's formula. Only one conformer counts, so entropies and free energies of floppy molecules are rough. All the methods share these terms, and the spin–orbit shift.", "charges_and_bond_orders": "Intrinsic charges and spin populations come from the DFT code's own form of intrinsic atomic orbitals, and bond orders are Wiberg–Mayer indices in similar orbitals.", "spin_orbit_coupling": "Its shift is that of self-consistent two-component PBE0, in a triple-zeta basis with spin–orbit core potentials on heavy atoms. A light degenerate radical has its first-order lowering instead, and a free F, Cl or Br atom has its hydride's shift plus that lowering (an atom's from the DFT code's built-in PBE atom)."}, "check_against_measurements": "This reaction counts as unchecked, as the check had too few cases like it. On 16 measured enthalpies of reductive elimination (of H2, CH4, SiH4 or a halogen, mostly from groups 13 and 14), ωB97M-V is off by a mean of 11 kJ/mol (3.7%), and passes the marks that were set beforehand.", "check_of_the_search": "Of 139 random reactions that were searched again, with 2.5 times the effort and other random starts, 0 of 263 species and 2 of 32 saddles came out over 4 kJ/mol lower. The largest fall in a barrier was 41 kJ/mol (13%). The reaction enthalpies moved by a mean of 0.1 kJ/mol (0.04%). That leaves out 1 whose repeat hadn't ended.", "products_less_reactants": {"enthalpy_at_298_K_kJ_per_mol": {"ωB97M-V": 25.0, "PBE0-D3(BJ)": 23.0, "r²SCAN-D4": 35.8, "ωB97M(2)": 26.6, "CCSD(T)": 16.6}, "agreement": "The 5 values agree on its sign. They span 19 kJ/mol, or 77% of ωB97M-V's.", "its_parts_kJ_per_mol": {"ωB97M-V electronic energy": 16.2, "spin–orbit shift": 0.1, "PBE0-D3(BJ) zero-point energy": 6.8, "heating to 298 K": 1.9}, "PBE0-D3(BJ)_entropy_at_298_K_J_per_mol_K": 141, "ωB97M-V_Gibbs_energy_at_1_bar_kJ_per_mol": {"298 K": -17, "500 K": -45, "700 K": -71}, "D3(BJ)_dispersion's_part_of_PBE0's_value_kJ_per_mol": 7.4}, "barrier": {"path": "One step, in the reactant's spin, in which a hydrogen moves from the centre to the ligand, which leaves. No other mechanism was searched, and one may be faster.", "search": "It's the lowest found in 16 tries with the learned potential OrbMol-v2, refined in PBE0-D3(BJ). It was followed downhill to both sides in PBE0-D3(BJ) too.", "check_against_measurements": "This reaction counts as unchecked, as the check had too few cases like it. A check on 9 measured activation energies (of β-hydride elimination from alkyls of B, Al and Ga, and of the decay of SiH4, Si2H6 and GeH4) missed its marks, as only 5 gave a saddle in PBE0. With ωB97M-V added for such saddles, 9 of the same cases give one, and ωB97M-V is off by a mean of 10 kJ/mol (6.3%), and most on Si2H6, whose saddle lies under its products. Its changes between like molecules are 83% off, and too few are clear for a verdict.", "from_the_separate_reactants_to_the_saddle_without_tunnelling": {"enthalpy_at_298_K_kJ_per_mol": {"ωB97M-V": 208.3, "PBE0-D3(BJ)": 186.7, "r²SCAN-D4": 174.8, "ωB97M(2)": 203.7, "CCSD(T)": 189.9}, "agreement": "The 5 values agree on its sign. They span 34 kJ/mol, or 16% of ωB97M-V's.", "its_parts_kJ_per_mol": {"ωB97M-V electronic energy": 214.4, "spin–orbit shift": 0.0, "PBE0-D3(BJ) zero-point energy": -5.7, "heating to 298 K": -0.5}, "PBE0-D3(BJ)_entropy_at_298_K_J_per_mol_K": 11, "ωB97M-V_Gibbs_energy_at_1_bar_kJ_per_mol": {"298 K": 205, "500 K": 203, "700 K": 202}, "D3(BJ)_dispersion's_part_of_PBE0's_value_kJ_per_mol": -0.3}, "saddle_in_PBE0-D3(BJ)": {"imaginary_wavenumber_cm⁻¹": 1215, "breaking": [{"bond": "In–H", "length_Å": 1.771, "order": 0.7}, {"bond": "In–N", "length_Å": 2.222, "order": 0.8}], "forming": [{"bond": "N–H", "length_Å": 1.683, "order": 0.24}], "moving_hydrogen's_intrinsic_charge_e": 0.03, "centre's_intrinsic_charge_e": 0.43, "atoms_Å": "In 0.000 0.000 0.000; H 1.153 1.214 -0.577; H -1.351 -1.051 -0.352; C 1.422 -0.257 -2.962; N 1.596 -0.091 -1.544; C 2.965 -0.226 -1.130; H 0.387 -0.060 -3.252; H 1.667 -1.282 -3.282; H 2.067 0.422 -3.536; H 3.328 -1.258 -1.237; H 3.062 0.045 -0.071; H 3.639 0.419 -1.712"}}, "rates": {"method": "Transition-state theory for this one path, with no tunnelling or recrossing. It's capped where the step or its reverse would outrun the collisions of hard spheres 5 Å across. It's the forward rate alone, in the high-pressure limit, so a small molecule at a reactor's pressure can be far slower, and a surface far faster. The rates aren't checked against measurements, and an error of 10 kJ/mol changes one 8-fold at 300 °C. The methods share their entropies, whose error can be tenfold too, and isn't in the spread.", "200 °C": {"log10_of_the_rate_per_s": {"ωB97M-V": -9.5, "PBE0-D3(BJ)": -7.1, "r²SCAN-D4": -5.8, "ωB97M(2)": -9.0, "CCSD(T)": -7.4}, "spread_across_methods_in_powers_of_ten": 3.7, "in_ωB97M-V": {"set_by": "the saddle", "ΔH_kJ_per_mol": 207, "log10_of_the_prefactor_of_exp(−ΔH/RT)_per_s": 13.4}}, "300 °C": {"log10_of_the_rate_per_s": {"ωB97M-V": -5.4, "PBE0-D3(BJ)": -3.4, "r²SCAN-D4": -2.3, "ωB97M(2)": -5.0, "CCSD(T)": -3.7}, "spread_across_methods_in_powers_of_ten": 3.1, "in_ωB97M-V": {"set_by": "the saddle", "ΔH_kJ_per_mol": 207, "log10_of_the_prefactor_of_exp(−ΔH/RT)_per_s": 13.4}}, "400 °C": {"log10_of_the_rate_per_s": {"ωB97M-V": -2.5, "PBE0-D3(BJ)": -0.9, "r²SCAN-D4": 0.1, "ωB97M(2)": -2.2, "CCSD(T)": -1.1}, "spread_across_methods_in_powers_of_ten": 2.6, "in_ωB97M-V": {"set_by": "the saddle", "ΔH_kJ_per_mol": 206, "log10_of_the_prefactor_of_exp(−ΔH/RT)_per_s": 13.4}}}, "species": [{"species": "InH2(NMe2)", "name": "(dimethylamido)dihydridoindium", "formula": "C2H8InN", "spin": "singlet", "starts_relaxed": {"by the learned potential": 24, "by DFT, until clearly higher": 1}, "in_PBE0-D3(BJ)": {"bonds_to_the_centre": [{"ligand": "H", "count": 2, "distances_Å": {"In–H": 1.713}, "bond_order": 0.93, "relaxed_force_constant_N_per_m": 195, "ligand's_intrinsic_charge_e": -0.17}, {"ligand": "NMe2", "count": 1, "distances_Å": {"In–N": 2.019}, "bond_order": 0.99, "relaxed_force_constant_N_per_m": 294, "ligand's_intrinsic_charge_e": -0.33}], "angles_degrees": {"H–In–H": [132], "H–In–N": [114]}, "centre's_charge_e": {"intrinsic": 0.67, "Bader": 1.22}, "dipole_moment_D": 0.08, "highest_filled_level_eV": -5.96, "orbital_gap_eV": 4.72, "zero_point_energy_kJ_per_mol": 245.0, "entropy_at_298_K_J_per_mol_K": 339, "strongest_harmonic_infrared_bands_[cm⁻¹,km/mol]": [[518, 86], [1013, 88], [1846, 310], [2962, 267], [2988, 113]], "atoms_Å": "In 0.000 0.000 0.000; H 0.595 0.325 1.573; H -1.587 -0.175 -0.620; C 1.189 -0.495 -2.778; N 1.448 -0.216 -1.391; C 2.854 -0.112 -1.106; H 0.117 -0.569 -2.970; H 1.652 -1.441 -3.097; H 1.592 0.293 -3.434; H 3.390 -1.040 -1.354; H 3.025 0.098 -0.049; H 3.328 0.693 -1.688"}}, {"species": "InH", "name": "indium monohydride", "formula": "HIn", "spin": "singlet", "spins_tried": ["singlet", "triplet"], "starts_relaxed": {"by the learned potential": 14, "by DFT, until clearly higher": 2}, "in_PBE0-D3(BJ)": {"bonds_to_the_centre": [{"ligand": "H", "count": 1, "distances_Å": {"In–H": 1.851}, "bond_order": 0.94, "relaxed_force_constant_N_per_m": 124, "ligand's_intrinsic_charge_e": -0.24}], "centre's_charge_e": {"intrinsic": 0.24, "Bader": 0.5}, "dipole_moment_D": 0.8, "highest_filled_level_eV": -5.7, "orbital_gap_eV": 3.95, "zero_point_energy_kJ_per_mol": 8.7, "entropy_at_298_K_J_per_mol_K": 208, "strongest_harmonic_infrared_bands_[cm⁻¹,km/mol]": [[1454, 933]], "atoms_Å": "In 0.000 0.000 0.000; H -0.971 0.899 1.295"}}, {"species": "HNMe2", "name": "dimethylamine", "formula": "C2H7N", "smiles": "CNC", "spin": "singlet"}], "run_times": ["search over shapes, conformers and spins, with the learned potential OrbMol-v2, 3 runs (2 to 12 atoms): 8 to 51 s each on 4 vCPUs (AMD EPYC).", "PBE0-D3(BJ) relaxations and vibrations, in the DFT code, 3 runs (2 to 12 atoms): 17 to 162 s each on 4 vCPUs (AMD EPYC).", "single points in four functionals, with PBE0's charges and bond orders, in the DFT code, 4 runs (2 to 12 atoms): 28 to 167 s each on 4 vCPUs (AMD EPYC).", "PBE0 single points without and with spin–orbit coupling, in the DFT code, 4 runs (2 to 12 atoms): 4 to 13 s each on 4 vCPUs (AMD EPYC).", "CCSD(T) in a triple-zeta basis, and MP2 in a quadruple-zeta one, in the DFT code, 2 runs (12 atoms): 45 to 56 s each on 16 vCPUs (AMD EPYC).", "CCSD(T) in a triple-zeta basis, and MP2 in a quadruple-zeta one, in the DFT code (2 atoms): 6 s on 4 vCPUs (AMD EPYC).", "CCSD(T) in a triple-zeta basis, and MP2 in a quadruple-zeta one, in the DFT code (10 atoms): 11 s on 8 vCPUs (AMD EPYC).", "search for the saddle point, with the learned potential OrbMol-v2 (12 atoms): 129 s on 4 vCPUs (AMD EPYC).", "PBE0-D3(BJ) saddle search and vibrations, in the DFT code (12 atoms): 229 s on 4 vCPUs (AMD EPYC)."]}